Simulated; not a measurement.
{"material": "amorphous SiO₂/largely crystalline HfO₂ with an oxide layer of 75% Pm and 25% Sn", "family": "dipole layers between amorphous silica and largely crystalline hafnia", "design": {"dopant": "Sn", "codopant": "Pm", "share": 75}, "added_cations_1e14_per_cm2": {"Pm": 5.44, "Sn": 1.81}, "method": "Learned potentials made this structure. NEP89 quenched the two films, and PET-MAD relaxed them, and then, with every mass set to 25 u, melted the middle of the stack at 5000 K, held it at 3200 K for 4.5 ps, cooled it to 1400 K in 9 ps and then to 100 K, and relaxed it. r²SCAN in our DFT code at 500 eV (PAW, Γ point, dipole correction) then relaxed it for up to 12 steps, towards 0.12 eV/Å. Atoms tagged 0 stayed where the potentials put them, and those tagged 2 moved as one body. The undoped stacks' and crystalline oxides' values were calculated beforehand in our DFT code, with the same PAW files. A threshold shift is the vacuum step of a blank, which is the same stack with a layer of HfO₂, less this stack's. The learned potential is poor for open 4f shells, so it melted La in place of Pm, and only the DFT relaxation tells the two apart. There Pm is trivalent, with its 4f electrons held in the core, so their levels are left out of the gap.", "check_against_measurements": "This method missed its check: for six elements, differences between mean shifts were 0.32 V off, where 0.25 was allowed and predicting no change gives 0.44. That supports a large change's direction, and not its size. The other quantities are unchecked. No measured shift was compared for Pm. No measured shift was compared for Sn.", "limits": "There is no silicon channel, gate metal or fixed charge, and the layer was put at the interface by hand. The potentials have no explicit long-range electrostatics. PET-MAD's energies favour large dipoles more than r²SCAN's do, so it probably exaggerates differences between layers. The slab's free faces can set its gap. The melt's height is fixed by an assumed volume for each oxide, which the added thickness mostly repeats.", "note": "This is one small glass. Its step scatters from glass to glass by 0.6 to 1.2 V, depending on the layer, so only the mean of many is a prediction. A state's shares are as our DFT code divides it among the atoms, and another division would give other shares.", "caution": "Some of these results are doubtful; see the notes after them.", "zero_of_the_shifts": "The blank only adds HfO₂ to HfO₂, which should shift nothing, yet its vacuum step lies 0.26 ± 0.05 V from that of the stack with no layer, for an unknown cause. So the zero of these shifts is unsure by about that much, and those from the blank were mostly more negative than the measured ones.", "threshold_shift_of_all_cells_V": {"mean": -0.425, "standard_error": 0.08, "cells": 123, "mean_from_the_stack_with_no_layer": -0.168}, "r2SCAN": {"vacuum_step_hafnia_less_silica_eV": -0.476, "slab_gap_eV": 3.67, "highest_filled_state_shares": {"Si": 0.0, "O": 0.95, "Hf": 0.05, "Pm": 0.0, "Sn": 0.0}, "lowest_empty_state_shares": {"Si": 0.07, "O": 0.59, "Hf": 0.02, "Pm": 0.12, "Sn": 0.2}, "threshold_shift_V": -1.365, "largest_force_left_eV_per_angstrom": 0.309, "dopants": {"Pm": {"effective_coordination_number": 5.11, "oxygen_bond_angstrom": 2.359, "share_of_its_oxygens_on_Si": 0.63, "share_of_its_oxygens_on_Hf": 0.44}, "Sn": {"effective_coordination_number": 4.98, "oxygen_bond_angstrom": 2.041, "share_of_its_oxygens_on_Si": 0.73, "share_of_its_oxygens_on_Hf": 0.18}}, "Si_O_Si_bridges": 38, "oxygens_on_one_Si": 20, "O_O_bonds": 0}, "structure_from_the_learned_potentials": {"cell_angstrom": [10.5, 10.5, 29.0], "elements": "Si O O O O Si Si O O O Si O Si O O Si Si O Si Si O O O O O O O Si O O Si O O O O O O O Si O Si Si O O Si O Si O O O O Si O O O O Si O O O Si O O Si O O Si O O Si Si Si O O O O Hf O O Hf Hf O O O O O Hf O O O O O Hf O O O Hf O O O O O O Hf O O Hf Hf Hf O O O O O Hf O O Hf Hf Hf O O Hf O O Hf O O O O Hf Hf O O Hf O Hf O Hf Hf O Hf Hf O O O O O O O O Pm Pm O O Pm O Pm Sn O O Pm Pm Sn O", "tags": "111110100100100011010101010011010011110010011010100100100001111001011011112111211211121112121122212211112122121221111112222221212122112222122222111111111111111111111", "positions_angstrom": [[9.97, 0.642, 15.888], [7.894, 0.048, 9.769], [1.642, 8.638, 11.382], [0.382, 0.72, 14.501], [2.343, 6.33, 12.478], [1.683, 9.349, 5.729], [9.221, 6.714, 9.486], [3.358, 4.165, 8.325], [4.925, 0.256, 5.487], [8.4, 7.955, 10.092], [9.61, 0.079, 5.914], [5.833, 0.377, 7.954], [5.297, 9.336, 11.277], [0.012, 7.313, 8.606], [5.95, 8.423, 5.157], [5.747, 9.278, 8.223], [7.79, 1.68, 9.709], [4.945, 5.272, 13.649], [7.364, 8.308, 6.001], [4.801, 1.887, 10.786], [2.105, 6.207, 7.572], [6.872, 9.308, 11.802], [8.967, 1.576, 5.735], [8.545, 2.669, 17.975], [4.511, 8.769, 7.278], [5.454, 8.919, 9.722], [7.072, 8.589, 7.585], [4.584, 9.181, 5.684], [8.517, 1.117, 15.318], [9.654, 9.715, 11.531], [1.116, 0.447, 8.034], [0.961, 0.892, 11.891], [8.209, 4.13, 6.426], [3.106, 8.949, 5.006], [0.153, 1.713, 16.884], [2.851, 3.648, 13.773], [6.265, 2.144, 10.11], [4.768, 0.379, 11.41], [8.014, 2.541, 6.658], [8.266, 6.064, 8.326], [4.073, 9.726, 15.239], [0.682, 6.831, 7.201], [0.907, 7.991, 6.122], [2.856, 9.425, 14.23], [8.19, 9.348, 10.822], [1.533, 2.036, 8.019], [7.087, 8.483, 15.156], [8.243, 2.182, 8.229], [1.447, 4.792, 9.712], [2.145, 10.183, 7.041], [6.48, 2.259, 6.25], [0.789, 10.004, 11.095], [10.131, 0.107, 7.471], [10.202, 5.732, 6.545], [4.476, 3.066, 11.842], [7.892, 6.78, 5.832], [8.597, 5.654, 6.776], [3.987, 2.076, 7.059], [8.492, 9.428, 5.594], [9.453, 5.732, 10.813], [4.467, 3.722, 13.363], [3.216, 6.668, 9.942], [8.886, 2.237, 10.764], [5.31, 1.259, 6.691], [0.48, 10.253, 5.035], [3.53, 1.964, 9.705], [3.064, 2.584, 8.257], [1.062, 10.436, 9.548], [4.221, 8.262, 11.821], [2.675, 5.5, 8.892], [2.862, 7.396, 11.416], [9.467, 5.274, 12.434], [1.924, 3.193, 18.179], [3.82, 4.051, 16.433], [2.001, 9.304, 22.18], [8.008, 4.858, 13.008], [7.16, 9.323, 18.605], [7.132, 4.079, 16.249], [8.999, 9.304, 22.179], [3.695, 9.366, 18.712], [2.172, 6.676, 19.85], [3.751, 8.977, 23.993], [3.79, 7.92, 20.213], [9.056, 5.156, 18.29], [5.369, 8.136, 18.344], [1.996, 1.331, 21.979], [10.372, 3.597, 17.716], [1.985, 6.712, 15.211], [2.737, 5.901, 18.099], [5.5, 4.052, 22.179], [3.781, 5.343, 20.34], [9.0, 4.055, 22.182], [5.495, 6.776, 19.859], [0.037, 2.718, 19.661], [3.749, 1.284, 23.933], [0.249, 6.537, 23.943], [3.751, 10.416, 22.462], [0.258, 0.205, 20.269], [7.25, 6.535, 23.938], [2.001, 4.055, 22.177], [10.435, 3.907, 12.576], [7.172, 0.15, 20.346], [6.573, 6.878, 15.28], [5.462, 1.527, 19.87], [0.252, 3.726, 23.992], [7.281, 7.819, 19.964], [5.499, 7.831, 23.569], [0.249, 10.418, 22.463], [7.182, 4.141, 18.507], [7.248, 3.726, 23.994], [1.792, 8.384, 18.813], [0.249, 8.979, 23.992], [8.997, 1.332, 21.982], [3.796, 0.155, 20.329], [3.798, 4.135, 18.47], [10.277, 6.278, 13.425], [3.698, 2.657, 19.957], [8.84, 1.537, 19.816], [8.994, 6.52, 19.837], [8.999, 7.832, 23.569], [9.001, 6.583, 21.985], [3.751, 6.535, 23.941], [5.499, 2.58, 23.568], [5.497, 1.33, 21.982], [0.249, 1.285, 23.935], [1.894, 1.698, 19.792], [7.248, 8.977, 23.993], [2.121, 0.387, 18.29], [5.497, 6.578, 21.985], [5.592, 9.222, 14.753], [9.0, 2.58, 23.568], [1.999, 7.832, 23.572], [5.533, 2.84, 18.194], [7.237, 5.343, 20.265], [0.25, 5.17, 22.47], [5.501, 9.302, 22.177], [3.751, 5.169, 22.467], [7.25, 1.284, 23.939], [0.24, 9.645, 18.465], [7.25, 5.167, 22.467], [1.998, 6.583, 21.988], [2.0, 2.58, 23.565], [7.251, 10.418, 22.465], [3.75, 3.726, 23.992], [8.835, 0.102, 18.406], [3.638, 8.95, 16.627], [8.368, 8.736, 14.24], [5.702, 2.967, 14.151], [5.553, 0.194, 18.305], [9.591, 8.09, 18.851], [0.64, 4.077, 15.684], [9.311, 1.459, 13.085], [6.331, 1.723, 16.196], [7.357, 9.042, 16.661], [0.346, 5.766, 20.307], [4.093, 6.546, 16.253], [4.226, 0.824, 15.563], [0.714, 2.977, 10.581], [6.749, 5.0, 14.562], [5.512, 5.449, 18.278], [7.185, 2.72, 20.083], [2.377, 2.278, 15.878], [0.762, 8.532, 14.355], [1.432, 5.176, 14.096], [10.417, 9.652, 16.415]]}, "structure_after_r2SCAN": {"cell_angstrom": [10.5, 10.5, 29.0], "elements": "Si O O O O Si Si O O O Si O Si O O Si Si O Si Si O O O O O O O Si O O Si O O O O O O O Si O Si Si O O Si O Si O O O O Si O O O O Si O O O Si O O Si O O Si O O Si Si Si O O O O Hf O O Hf Hf O O O O O Hf O O O O O Hf O O O Hf O O O O O O Hf O O Hf Hf Hf O O O O O Hf O O Hf Hf Hf O O Hf O O Hf O O O O Hf Hf O O Hf O Hf O Hf Hf O Hf Hf O O O O O O O O Pm Pm O O Pm O Pm Sn O O Pm Pm Sn O", "tags": "111110100100100011010101010011010011110010011010100100100001111001011011112111211211121112121122212211112122121221111112222221212122112222122222111111111111111111111", "positions_angstrom": [[10.275, 1.092, 15.694], [7.951, 0.114, 9.774], [1.752, 8.653, 11.423], [0.458, 0.992, 14.202], [2.6, 6.243, 12.255], [1.683, 9.349, 5.729], [9.213, 6.774, 9.451], [3.358, 4.165, 8.325], [4.925, 0.256, 5.487], [8.261, 7.962, 9.948], [9.61, 0.079, 5.914], [5.833, 0.377, 7.954], [5.35, 9.415, 11.27], [0.012, 7.313, 8.606], [5.95, 8.423, 5.157], [5.747, 9.278, 8.223], [7.869, 1.747, 9.738], [5.197, 5.558, 13.346], [7.364, 8.308, 6.001], [4.876, 1.966, 10.753], [2.105, 6.207, 7.572], [6.931, 9.348, 11.754], [8.967, 1.576, 5.735], [8.922, 3.165, 17.724], [4.511, 8.769, 7.278], [5.465, 8.959, 9.725], [7.072, 8.589, 7.585], [4.584, 9.181, 5.684], [8.726, 1.446, 15.278], [9.718, 9.545, 11.353], [1.116, 0.447, 8.034], [0.897, 0.852, 11.728], [8.209, 4.13, 6.426], [3.106, 8.949, 5.006], [0.546, 2.222, 16.557], [3.134, 3.923, 13.738], [6.342, 2.216, 10.086], [4.873, 0.466, 11.405], [8.014, 2.541, 6.658], [8.266, 6.064, 8.326], [4.426, 10.309, 15.096], [0.682, 6.831, 7.201], [0.907, 7.991, 6.122], [3.266, 10.099, 14.009], [8.202, 9.331, 10.717], [1.533, 2.036, 8.019], [7.342, 8.958, 14.937], [8.243, 2.182, 8.229], [1.513, 4.745, 9.768], [2.145, 10.183, 7.041], [6.48, 2.259, 6.25], [0.828, 9.938, 10.988], [10.131, 0.107, 7.471], [10.202, 5.732, 6.545], [4.604, 3.183, 11.78], [7.892, 6.78, 5.832], [8.597, 5.654, 6.776], [3.987, 2.076, 7.059], [8.492, 9.428, 5.594], [9.646, 5.985, 10.806], [4.708, 3.988, 13.221], [3.284, 6.743, 9.82], [8.956, 2.276, 10.826], [5.31, 1.259, 6.691], [0.48, 10.253, 5.035], [3.6, 1.979, 9.694], [3.064, 2.584, 8.257], [1.17, 10.244, 9.451], [4.294, 8.323, 11.812], [2.675, 5.5, 8.892], [2.987, 7.447, 11.304], [9.779, 5.777, 12.456], [2.34, 3.7, 17.962], [4.236, 4.572, 16.223], [2.434, 9.816, 21.917], [8.297, 5.434, 12.965], [7.596, 9.815, 18.319], [7.452, 4.577, 16.027], [9.432, 9.816, 21.915], [4.108, 9.862, 18.467], [2.586, 7.194, 19.607], [4.184, 9.49, 23.729], [4.215, 8.433, 19.964], [9.448, 5.664, 18.027], [5.77, 8.66, 18.082], [2.429, 1.843, 21.715], [10.746, 4.098, 17.485], [2.507, 7.172, 14.92], [3.153, 6.428, 17.862], [5.933, 4.564, 21.915], [4.202, 5.862, 20.08], [9.434, 4.568, 21.918], [5.92, 7.296, 19.603], [0.439, 3.202, 19.402], [4.182, 1.797, 23.669], [0.682, 7.049, 23.68], [4.184, 10.928, 22.199], [0.689, 0.713, 20.02], [7.683, 7.048, 23.675], [2.434, 4.567, 21.914], [10.77, 4.447, 12.656], [7.6, 0.648, 20.074], [6.747, 7.389, 14.914], [5.891, 2.022, 19.612], [0.686, 4.238, 23.728], [7.715, 8.323, 19.666], [5.933, 8.343, 23.305], [0.682, 10.93, 22.2], [7.582, 4.659, 18.266], [7.682, 4.238, 23.73], [2.232, 8.901, 18.576], [0.682, 9.491, 23.728], [9.431, 1.844, 21.718], [4.246, 0.656, 20.05], [4.209, 4.644, 18.262], [10.609, 6.852, 13.361], [4.122, 3.158, 19.727], [9.24, 2.037, 19.558], [9.426, 7.013, 19.584], [9.432, 8.344, 23.306], [9.434, 7.095, 21.721], [4.184, 7.047, 23.677], [5.932, 3.092, 23.305], [5.93, 1.843, 21.719], [0.682, 1.797, 23.672], [2.315, 2.209, 19.55], [7.681, 9.489, 23.73], [2.543, 0.919, 18.025], [5.931, 7.091, 21.722], [5.962, 9.87, 14.633], [9.433, 3.092, 23.304], [2.432, 8.345, 23.309], [5.932, 3.357, 17.976], [7.649, 5.859, 20.004], [0.683, 5.682, 22.206], [5.934, 9.814, 21.913], [4.184, 5.681, 22.204], [7.684, 1.796, 23.676], [0.683, 10.147, 18.248], [7.684, 5.68, 22.203], [2.432, 7.095, 21.724], [2.433, 3.092, 23.301], [7.684, 10.93, 22.202], [4.183, 4.238, 23.729], [9.274, 0.594, 18.125], [3.961, 9.383, 16.369], [8.514, 9.379, 13.905], [5.998, 3.315, 14.004], [6.039, 0.717, 17.995], [10.074, 8.58, 18.65], [1.052, 4.649, 15.618], [9.114, 0.872, 13.019], [6.652, 2.298, 16.029], [7.838, 9.283, 16.43], [0.776, 6.245, 20.04], [4.475, 7.008, 16.09], [4.548, 1.372, 15.534], [0.679, 3.108, 10.917], [6.931, 5.426, 14.352], [5.915, 5.973, 18.022], [7.603, 3.231, 19.845], [2.763, 2.816, 15.808], [1.365, 9.05, 14.333], [1.737, 5.584, 13.958], [10.86, 10.117, 16.217]]}, "notes_on_the_results": {"known_limit": "Where our DFT code holds a lanthanide's 4f shell in the core, it uses pslibrary's PAW files with an added f projector. That projector was set by agreement with VASP, so a repeat in VASP isn't wholly independent. "}, "run_times": ["melt and quench of 2 cells with the learned potential PET-MAD, 64 runs (165 atoms): 2,199 to 6,314 s each on 4 vCPUs (AMD EPYC, Intel Xeon).", "r²SCAN relaxation in our DFT code, 126 runs (165 atoms): 157 to 1,215 s each on 16 vCPUs (AMD EPYC, Intel Xeon).", "HSE06 single point in our DFT code, 4 runs (165 atoms): 413 to 1,012 s each on 16 vCPUs (AMD EPYC, Intel Xeon)."]}